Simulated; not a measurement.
{"material": "α-FeSi₂ on In₂AsP(001)", "family": "semiconductors under one contact", "design": {"semiconductor": "In2AsP", "face": "(001)", "contact": "alpha-FeSi2"}, "name": "α-FeSi₂ on In₂AsP(001)", "semiconductor": "In2AsP", "semiconductor_face": "(001)", "contact": "alpha-FeSi2", "contact_structure": "tetragonal", "contact_space_group": "P4/mmm", "spin": "none, so any magnetic order is left out", "terminating_element": null, "segregated_element": null, "method": "Periodic cells of alternating semiconductor and contact, each with two interfaces and its own orientation of the contact, which takes the strain. The learned potential PET-MAD chose each cell's endings and arrangement. Our DFT code then relaxed all but the semiconductor's middle in r²SCAN (PAW, 480 eV). A barrier joins r²SCAN's Fermi level to the bulk's HSE06 band edges through the electrostatic potential in that middle, with spin–orbit coupling in the valence edge. It and the interface energy are means of the cell's two interfaces. The interface energy is against the bulk semiconductor and the strained contact, whose strain energy is the learned potential's, at the chemical potentials given, which are in the middle of any range that is left free, and against the pure element for any added atoms. That with no reservoir has each cell at the potentials that favour it least, of those that the two crystals allow with the difference between the two mixed elements held as given. A relaxation has settled once its forces are under 0.12 eV/Å and the next step promises under 0.03 eV, or once they are under 0.35 eV/Å and two steps have gained under 0.03 eV.", "check_against_measurements": {"summary": "The calculated electron barriers were compared with 84 published values, for cleanly laid metals and a few silicides on 16 semiconductors, and their difference between two semiconductors under one contact was 0.42 eV off (root mean square), or 0.38 eV without two partly finished cases. Diamond, SiC, GaN and ZnO were then set aside, as their barriers had been 0.6 to 1.2 eV off in separate checks of changing the contact, and on the other eleven it was 0.30 eV off, against 0.58 eV for predicting none, with barriers that were 0.16 eV too low on average, and nearly 0.4 eV on ZnS, ZnTe and CdTe. The difference between two contacts on one III–V crystal was worse than predicting none, and so was that between two nitrides or other such compounds on Si or Ge. On Ge, counting a later comparison, six of the seven contacts that were calculated under 0.35 eV measure 0.49 to 0.60. The ordered alloys, InAs, GaSb, AlSb, AlP, BP, BAs, BeTe, CdSe, the polar faces of CdS, compound contacts on any of these but Si and Ge, hole barriers, interface energies and the effect of changing the face are unchecked.", "properties": {"electron barrier": {"bar": "missed, with an error in a change of 0.42 eV, against a bar of 0.40 and 1.50 for predicting no change, once two partly finished cases are counted", "least_change_taken_as_resolved": "0.45 eV"}}, "failed": {"a barrier's change between two contacts on one III–V crystal": "an error in a change of 0.22 eV, against a bar of 0.40 and 0.17 for predicting no change", "a barrier's change between two nitrides or other such compounds on Si or Ge": "an error in a change of 0.36 eV, against a bar of 0.40 and 0.26 for predicting no change"}}, "notes": ["with one cell, the barrier is that of the arrangement found, and another search could give a different one", "arsenic's chemical potential is against its layers as r²SCAN relaxed them, which lie much further apart than in grey arsenic", "every interface is clean and at 0 K; the search lets the outer 3 to 4 Å of each crystal mix, which for a reactive metal can take up most or all of the contact, as that may be only 11 Å thick", "the search is short and can miss the lowest arrangement, and the barriers have no image lowering or band bending", "the k-mesh is shifted to leave out the zone's centre, so states at a band's very edge aren't sampled; a negative barrier means that the Fermi level lies in the band, and its size is rough", "VASP supplied the band edges' small steps from the k-mesh to the true extrema, and the spin–orbit shift", "the two mixed elements' chemical potentials differ as the energies of formation of InAs and InP do, or as nearly as the contact allows", "In₂AsP is an ordered crystal, which stands for the alloy with equal parts"], "caution": "Some of these results are doubtful; see the notes after them.", "electron_barrier_eV": -0.1, "hole_barrier_eV": 0.85, "hse06_band_gap_eV": 0.75, "interface_energy_J_per_m2": 1.63, "interface_energy_with_no_reservoir_J_per_m2": 2.31, "values_are": "means over the cells", "cells_without_a_result": 0, "barrier_standard_error_eV": 0.14, "barrier_standard_error_is": "from the 0.14 eV by which such a contact's cells usually scatter", "chemical_potentials_against_the_elements_eV": {"In": -0.37, "As": -0.39, "P": -0.37, "Fe": -0.32, "Si": -0.16}, "cells": [{"contact_face": "(001)", "contact_strains_percent": [0.1, 0.1], "area_angstrom2": 36.1, "formula": "As11Fe20In18P11Si30", "electron_barrier_eV": -0.1, "hole_barrier_eV": 0.85, "interface_energy_J_per_m2": 1.63, "rough_electron_barriers_at_the_semiconductors_upper_and_lower_faces_from_the_field_in_its_middle_eV": [-0.2, 0.01], "k_mesh": [4, 4, 1], "largest_force_eV_per_angstrom": 0.059, "relaxation_settled": true, "thickest_mixed_layer_angstrom": 0.0, "contact_atoms": 50, "contact_atoms_over_3.6_angstrom_from_the_semiconductors": 34, "structure_from_the_learned_potential": {"lattice_angstrom": [[4.247, 4.248, 0.0], [-4.247, 4.248, 0.0], [1.703, 0.84, 45.076]], "species": ["Si", "Si", "Si", "Si", "Si", "Fe", "Fe", "Fe", "Fe", "Fe", "P", "P", "As", "In", "In", "As", "As", "In", "In", "P", "P", "In", "In", "As", "As", "In", "In", "P", "P", "In", "In", "As", "As", "In", "In", "P", "P", "In", "In", "As", "As", "In", "In", "P", "P", "In", "In", "As", "As", "P", "Fe", "Fe", "Fe", "Fe", "Fe", "Si", "Si", "Si", "Si", "Si", "Si", "Si", "Si", "Si", "Si", "Fe", "Fe", "Fe", "Fe", "Fe", "Si", "Si", "Si", "Si", "Si", "Si", "Si", "Si", "Si", "Si", "Fe", "Fe", "Fe", "Fe", "Fe", "Si", "Si", "Si", "Si", "Si"], "cartesian_positions_angstrom": [[-0.395, 7.211, -16.312], [0.384, 1.284, -16.311], [2.12, 6.371, -16.263], [1.269, 3.836, -16.223], [-1.281, 4.66, -16.223], [2.117, 2.125, -15.032], [-3.033, 3.815, -14.953], [3.021, 4.679, -14.954], [-0.434, 2.935, -14.918], [0.421, 5.559, -14.92], [-0.593, 7.155, -13.683], [0.581, 1.341, -13.682], [2.116, 6.373, -13.457], [-0.006, 4.245, -12.61], [4.246, 4.25, -11.501], [-1.862, 4.256, -10.509], [1.861, 4.252, -10.511], [2.124, 2.132, -8.948], [2.124, 6.377, -8.951], [0.0, 6.372, -7.501], [0.0, 2.124, -7.501], [0.0, 0.0, -6.048], [0.0, 4.248, -6.048], [2.124, 4.248, -4.501], [-2.124, 4.248, -4.501], [2.124, 2.124, -2.952], [2.124, 6.372, -2.952], [0.0, 6.372, -1.5], [0.0, 2.124, -1.5], [0.0, 0.0, -0.047], [0.0, 4.248, -0.047], [2.124, 4.248, 1.5], [-2.124, 4.248, 1.5], [2.124, 2.124, 3.048], [2.124, 6.372, 3.048], [0.0, 6.372, 4.501], [0.0, 2.124, 4.501], [0.0, 0.0, 5.954], [0.0, 4.248, 5.954], [2.124, 4.248, 7.501], [-2.124, 4.248, 7.501], [2.117, 2.125, 9.029], [2.12, 6.372, 9.053], [0.017, 2.377, 10.521], [-0.027, 6.112, 10.516], [-4.245, 4.242, 11.28], [0.0, 4.253, 12.587], [-2.872, 3.617, 13.519], [2.879, 4.885, 13.52], [-2.12, 6.377, 13.694], [-1.295, 4.696, 14.925], [1.299, 3.805, 14.924], [-0.448, 7.263, 14.952], [0.454, 1.237, 14.951], [-2.122, 2.127, 15.096], [-0.404, 2.976, 16.24], [0.41, 5.526, 16.241], [-2.121, 6.378, 16.286], [2.968, 4.64, 16.313], [-2.961, 3.864, 16.313], [-2.971, 3.827, 18.638], [0.42, 5.516, 18.603], [-0.414, 2.976, 18.602], [2.977, 4.666, 18.638], [-2.121, 6.37, 18.633], [-0.422, 7.218, 20.015], [-1.269, 4.671, 20.011], [2.126, 6.37, 19.993], [1.274, 3.821, 20.011], [0.427, 1.274, 20.017], [-2.969, 3.822, 21.379], [0.431, 5.523, 21.379], [-0.426, 2.974, 21.378], [2.973, 4.675, 21.38], [-2.121, 6.373, 21.382], [-2.971, 3.813, 23.708], [0.429, 5.518, 23.709], [-0.423, 2.966, 23.707], [2.974, 4.663, 23.71], [-2.121, 6.366, 23.71], [-0.423, 7.214, 25.092], [-1.27, 4.665, 25.078], [2.126, 6.361, 25.085], [1.275, 3.818, 25.083], [0.424, 1.267, 25.077], [-2.97, 3.816, 26.444], [0.429, 5.509, 26.488], [-0.424, 2.969, 26.463], [2.971, 4.674, 26.488], [-2.126, 6.368, 26.445]]}, "structure_relaxed_in_r2scan": {"lattice_angstrom": [[4.247, 4.248, 0.0], [-4.247, 4.248, 0.0], [1.703, 0.847, 45.158]], "species": ["Si", "Si", "Si", "Si", "Si", "Fe", "Fe", "Fe", "Fe", "Fe", "P", "P", "As", "In", "In", "As", "As", "In", "In", "P", "P", "In", "In", "As", "As", "In", "In", "P", "P", "In", "In", "As", "As", "In", "In", "P", "P", "In", "In", "As", "As", "In", "In", "P", "P", "In", "In", "As", "As", "P", "Fe", "Fe", "Fe", "Fe", "Fe", "Si", "Si", "Si", "Si", "Si", "Si", "Si", "Si", "Si", "Si", "Fe", "Fe", "Fe", "Fe", "Fe", "Si", "Si", "Si", "Si", "Si", "Si", "Si", "Si", "Si", "Si", "Fe", "Fe", "Fe", "Fe", "Fe", "Si", "Si", "Si", "Si", "Si"], "cartesian_positions_angstrom": [[-0.392, 7.212, -16.332], [0.383, 1.284, -16.333], [2.119, 6.372, -16.282], [1.265, 3.831, -16.248], [-1.274, 4.665, -16.248], [2.119, 2.124, -15.05], [-3.033, 3.815, -14.952], [3.024, 4.681, -14.951], [-0.432, 2.931, -14.944], [0.423, 5.565, -14.945], [-0.585, 7.144, -13.692], [0.576, 1.351, -13.692], [2.119, 6.372, -13.439], [-0.002, 4.248, -12.611], [4.246, 4.248, -11.511], [-1.873, 4.245, -10.504], [1.869, 4.254, -10.504], [2.123, 2.126, -8.954], [2.124, 6.374, -8.946], [0.0, 6.372, -7.501], [0.0, 2.124, -7.501], [0.0, 0.0, -6.048], [0.0, 4.248, -6.048], [2.124, 4.248, -4.501], [-2.124, 4.248, -4.501], [2.124, 2.124, -2.952], [2.124, 6.372, -2.952], [0.0, 6.372, -1.5], [0.0, 2.124, -1.5], [0.0, 0.0, -0.047], [0.0, 4.248, -0.047], [2.124, 4.248, 1.5], [-2.124, 4.248, 1.5], [2.124, 2.124, 3.048], [2.124, 6.372, 3.048], [0.0, 6.372, 4.501], [0.0, 2.124, 4.501], [0.0, 0.0, 5.954], [0.0, 4.248, 5.954], [2.124, 4.248, 7.501], [-2.124, 4.248, 7.501], [2.122, 2.124, 9.028], [2.123, 6.372, 9.052], [0.018, 2.362, 10.496], [-0.02, 6.132, 10.494], [-4.247, 4.246, 11.29], [-0.001, 4.248, 12.561], [-2.849, 3.616, 13.497], [2.85, 4.88, 13.497], [-2.123, 6.372, 13.639], [-1.303, 4.684, 14.938], [1.304, 3.811, 14.937], [-0.453, 7.267, 14.927], [0.454, 1.227, 14.926], [-2.123, 2.124, 15.08], [-0.402, 2.968, 16.234], [0.403, 5.527, 16.234], [-2.124, 6.371, 16.266], [2.961, 4.631, 16.309], [-2.96, 3.864, 16.31], [-2.972, 3.828, 18.639], [0.415, 5.521, 18.602], [-0.416, 2.97, 18.602], [2.971, 4.664, 18.639], [-2.124, 6.37, 18.625], [-0.424, 7.217, 20.028], [-1.274, 4.672, 20.022], [2.123, 6.369, 20.011], [1.272, 3.82, 20.021], [0.422, 1.274, 20.031], [-2.972, 3.819, 21.395], [0.428, 5.519, 21.394], [-0.429, 2.973, 21.393], [2.97, 4.67, 21.397], [-2.124, 6.37, 21.396], [-2.973, 3.816, 23.739], [0.426, 5.522, 23.74], [-0.427, 2.97, 23.738], [2.97, 4.668, 23.741], [-2.125, 6.371, 23.738], [-0.426, 7.218, 25.118], [-1.273, 4.67, 25.107], [2.124, 6.366, 25.118], [1.271, 3.822, 25.115], [0.421, 1.27, 25.106], [-2.97, 3.82, 26.492], [0.424, 5.515, 26.536], [-0.426, 2.97, 26.514], [2.972, 4.672, 26.536], [-2.129, 6.369, 26.492]]}}], "notes_on_the_results": {"notes": ["in cell 1 the two interfaces together are rich in the semiconductor's anions, as the search could choose among a face's endings and add atoms; a real contact with fewer to draw on could have another barrier", "at electron barriers under 0.10 eV the Fermi level is inside r²SCAN's own conduction band, whose electrons may hold the barrier up", "the search could add or remove atoms at the chemical potentials given, as if from a reservoir, and the interface energy includes what that gained; had the two crystals been their only source, with pure elements left over or the alloy's proportions shifted, the same cells would give 2.31 J/m², or less if those elements reacted in turn", "along (001) this ordered alloy is a stack of pure planes, and the search tried only three of each face's four endings, so which parent compound's layer meets the contact, and a surplus of up to a plane, may come from that limit or from only a slight preference"]}, "run_times": ["structure search with the learned potential PET-MAD (90 atoms): 716 s on 16 vCPUs (AMD EPYC).", "r²SCAN relaxation in our DFT code (90 atoms): 51 s on 16 vCPUs (AMD EPYC).", "r²SCAN single point in our DFT code (90 atoms): 165 s on 16 vCPUs (AMD EPYC)."]}